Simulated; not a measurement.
{"formula": "Sr4Mg3Ga2", "space_group": "C2/m", "property": "Bader charges", "method": {"name": "r²SCAN, with Bader's analysis of the density", "program": "our DFT code", "known_error": "In our tests on over 100 crystals, our DFT code's and VASP's mean charges of an element differed by 0.01 e in the median, and by about 0.3 e at most, in perchlorates, where our DFT code's match a calculation with all the electrons."}, "notes": ["Sites are numbered by element in the order of the structure's list, and are given only where an element's atoms differ by 0.05 e or more.", "A Bader charge is not an oxidation state: in a salt it's usually smaller, and in an alloy it also counts how the atoms share the space.", "Our own script averages the atoms' charges, and gives any maximum of the density on a bond between two like atoms of a non-metal or metalloid to those atoms.", "Electrons between the atoms, as in an electride, count as an atom's unless the density has a maximum there."], "structure": {"cell": {"a": 17.46, "b": 4.612, "c": 7.671, "beta": 107.01}, "sites": [["Sr", "4i", 0.2297, 0, 0.1909], ["Sr", "4i", 0.4218, 0, 0.6403], ["Mg", "2a", 0, 0, 0], ["Mg", "4i", 0.0906, 0, 0.7179], ["Ga", "4i", 0.3975, 0, 0.0514]], "relaxed_in": "r²SCAN", "starting_structure": "a calculated one from the Alexandria database"}, "values": {"mean_charges_e": {"Sr": 1.14, "Mg": 0.21, "Ga": -2.6}, "charges_of_unlike_sites_e": {"Mg1": 0.91, "Mg2": -0.13}, "mean_basin_volumes_Å3": {"Sr": 26.9, "Mg": 29.1, "Ga": 50.2}}, "ground_state": {"method": "r²SCAN", "program": "our DFT code", "energy_above_hull_meV_per_atom": 78, "magnetic_order": "none"}, "run_times": {"this_property": ["Our DFT code, r²SCAN single point with Bader charges (9 atoms, 360 k-points): 14 s on 16 vCPUs (AMD EPYC)."]}}